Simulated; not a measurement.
{"formula": "La2Fe2Ga", "space_group": "Immm", "property": "magnetocrystalline anisotropy and orbital moments", "method": {"name": "r²SCAN with spin–orbit coupling, in the projected form, by second variation, summed by tetrahedra", "program": "dft", "known_error": "On 20 ferromagnetic metals in our tests, given their measured structures and orders, it had the measured easy direction for 16 and the anisotropy constant within a factor of two for 10, but another order can reverse its sign. r²SCAN has no unique form for spins that can tilt. On 60 random magnets with small cells, in the DFT code but with smearing, older PAW data and coarser k-meshes, the spin–orbit part in its multicollinear form, which we trust less, differed from the projected form's by a median of 21%, and had the other sign for 6. In the projected form, second variation came within 10% of self-consistent runs for 56 of the 58 of those that had both."}, "notes": ["These values belong to the calculated collinear order, which may well not be the real one, and another order would have others.", "The anisotropy is for 0 K, and includes the dipolar energy. We haven't tested the orbital moments against measurements.", "The remaining notes are on the crystal's structure and ground state.", "r²SCAN puts the magnetic metals Cr, Fe and Co too low in energy beside many of their compounds, so one that has been made can seem unstable, most of all where that element is among its competing phases.", "r²SCAN can give a metal moments that are too large, or that the real one lacks, and can choose the wrong order."], "caution": "The crystal's structure or ground state is in some doubt; see the notes after the results.", "structure": {"cell": {"a": 4.331, "b": 5.403, "c": 9.531}, "sites": [["La", "4i", 0, 0, 0.3083], ["Fe", "4g", 0, 0.2611, 0], ["Ga", "2b", 0, 0.5, 0.5]], "relaxed_in": "r²SCAN", "starting_structure": "a guess, made by putting other elements into a known structure and scaling its cell"}, "values": {"anisotropy_constant_MJ_per_m3": 0.21, "anisotropy_energy_meV_per_magnetic_atom": 0.074, "easy_axis": "[1 −0.13 0]", "hard_axis": "[0.21 1 0]", "direction_is_clear_of_the_k_point_error": true, "orbital_moments_μB": {"spins along [1 −0.13 0]": {"Fe": 0.046}, "spins along c": {"Fe": 0.045}}}, "ground_state": {"method": "r²SCAN", "program": "dft", "energy_above_hull_meV_per_atom": 218, "magnetic_order": "antiferromagnetic"}, "notes_on_the_results": {"notes": ["In the calculated order, spins are parallel out to 2.58 Å, and opposed in all of the Fe–Fe pairs at 2.82 Å. The real crystal's pattern can be another.", "Spin–orbit coupling is added to the collinear state by second variation. In r²SCAN the spin moments within atomic spheres are Fe ±2.77 μB.", "The easiest direction is [1 −0.13 0]. Spins along c cost 0.074 meV per magnetic atom more, and along [0.21 1 0], the hardest, 0.352. The barrier between the first two is K = 0.213 MJ/m³, to within about 0.017 from the k-points and how they are summed. The order has less symmetry than the crystal, and this is for the domain whose spins are reversed by the shortest step along [1 −1 1] and kept by that along [111].", "In meV per magnetic atom, the energy along c less that along [1 −0.13 0] is made of +0.078 from spin–orbit coupling in second variation with smearing, +0.002 from removing the smearing and −0.006 from the dipolar fields between the atoms (without a sample's shape). Half the change in each element's spin–orbit energy is La −0.077, Fe +0.191, Ga −0.038. That splits what two elements cause together equally between them, and would add up to the first part if second order were exact.", "Orbital moments are means over a site's atoms, projected on orthogonalised (Löwdin) atomic orbitals, in second variation, and positive where parallel to the atom's spin.", "The dipolar part is summed over the spin density of the run without spin–orbit coupling. It leaves out each atom's field on itself, taking an atom to be all the points that lie nearest to it. With touching spheres as the atoms, it would be −0.001 meV per magnetic atom, in place of −0.006.", "In its projected form, r²SCAN sees the spin density only along the direction that is being tested, so a tilt of the spins away from that direction has no exchange field.", "The finest k-mesh has 1,536 points. The directions' energies are summed on it by tetrahedra, which have no smearing but converge more slowly with the k-mesh. The density, the spin and orbital moments and the elements' shares have a Gaussian smearing of 0.1 eV. The PAW data and the cutoff, of 561 eV, are the defaults of the DFT code.", "The remaining notes are on the crystal's structure and ground state.", "In its magnetic order, a distortion strains the crystal by up to 0.5%, which is averaged out in the structure that is given."]}, "run_times": {"this_property": ["r²SCAN single point (10 atoms, 192 k-points, spin-polarised): 28 s on 8 vCPUs (Intel Xeon).", "NumPy and SciPy, dipolar sum over the spin density: 4 s on 8 vCPUs (Intel Xeon).", "r²SCAN single point with force-theorem magnetic anisotropy, continued from the converged state (10 atoms, 192 k-points, 1,536-point k-mesh for the non-self-consistent bands, spin-polarised): 5.2 min on 8 vCPUs (Intel Xeon).", "Together these used 46 vCPU-minutes."]}}